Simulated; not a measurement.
{"formula": "Ba(SH)2", "space_group": "P-3m1", "property": "orbital make-up of the electronic states", "method": {"name": "r²SCAN+rVV10, with Löwdin's projections of the states", "program": "our DFT code", "known_error": "In our tests on 61 crystals, our DFT code and VASP agreed within 0.05 eV on a centre and 1 point on a share nine times in ten, but another choice of orbitals often changes a share by 10 to 60% of itself, and typically moves a centre by 0.1 eV, or by 0.3 for an early metal's d and 0.7 for a metal's p."}, "notes": ["Our DFT code projects the states on free atoms' orbitals, made orthogonal by Löwdin's method, and our own script averages over energy, so counts and shares are approximate.", "A shell's centre is the mean energy of the middle 80% of its filled states, over all its element's atoms, and its marks are the means around their 10% and 90% points. Its count includes its share of the bonds, so a formally empty shell has one too.", "Energies are from the valence-band top, and states are counted down to −12 eV, or −17 for Ba 5p and S 3p. A shell may have gaps between its marks, so its centre is a mean and needn't be a level. Weight in a distant band can pull a mark far out, and the centre too.", "The shares of the highest filled and the lowest empty state are means over any states that are degenerate with them. Those within 0.3 eV can differ, since a flatter band nearby can outweigh that state.", "The rest of the states lies in shells that aren't named, such as most elements' outer s, or in no orbital, as between the atoms. Most metals' empty p shells aren't projected on, so their neighbours' counts and shares take in part of that weight.", "The empty d shell of Ba is projected on for the shares, and not for the counts.", "The d shell of Ba is wide enough to take in part of the neighbours' states, so its weight in the filled states can be too high.", "These states are calculated without spin–orbit coupling, which would split Ba 5p.", "The remaining notes are on the crystal's structure and ground state.", "The gap in r²SCAN+rVV10 is typically 20 to 30% too narrow, by our tests."], "structure": {"cell": {"a": 4.946, "c": 5.799}, "sites": [["Ba", "1a", 0, 0, 0], ["H", "2d", "1/3", "2/3", 0.4728], ["S", "2d", "1/3", "2/3", 0.2412]], "relaxed_in": "r²SCAN+rVV10", "starting_structure": "a calculated one, made by putting other elements into a structure from the Materials Project or the Crystallography Open Database and relaxing it with the learned potential PET-OMat"}, "values": {"filled_shells": {"Ba 5p": {"electrons_per_atom": 6.0, "centre_eV": -11.59, "lower_mark_eV": -12.5, "upper_mark_eV": -11.0}, "H 1s": {"electrons_per_atom": 0.6, "centre_eV": -5.39, "lower_mark_eV": -11.2, "upper_mark_eV": -3.9}, "S 3p": {"electrons_per_atom": 5.1, "centre_eV": -1.47, "lower_mark_eV": -4.2, "upper_mark_eV": -0.3}}, "shares_within_0.3_eV_of_the_valence_band_top_percent": {"S 3p": 94, "Ba 5d": 3, "the rest": 3}, "shares_within_0.3_eV_of_the_conduction_band_bottom_percent": {"Ba 5d": 71, "H 1s": 9, "S 3p": 6, "the rest": 13}, "shares_of_the_highest_filled_state_percent": {"S 3p": 98, "the rest": 2}, "shares_of_the_lowest_empty_state_percent": {"Ba 5d": 74, "H 1s": 9, "S 3p": 5, "the rest": 12}}, "ground_state": {"method": "r²SCAN+rVV10", "program": "our DFT code", "energy_above_hull_meV_per_atom": 71, "magnetic_order": "none"}, "notes_on_the_results": {"notes": ["The highest energy at which Ba 5p holds most of the states is −10.85 eV, and the next band begins 6.15 eV above that.", "The remaining notes are on the crystal's structure and ground state.", "The crystal lies 71 meV per atom above another structure of this formula, one from our own calculations in space group P2_1/c."]}, "run_times": {"this_property": ["Our DFT code, r²SCAN+rVV10 single point with density of states, 2 runs (5 atoms, 180 k-points, 1,690-point k-mesh for the density of states): 4 to 5 s each on 16 vCPUs (AMD EPYC).", "Of these, the runs added for the analysis of the shells (methods run: r²SCAN+rVV10) used 64 vCPU-seconds.", "Of these, the runs added for the analysis of the band edges (methods run: r²SCAN+rVV10) used 80 vCPU-seconds.", "A calculation may also rest on runs that weren't added for it."]}}